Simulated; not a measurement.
{"formula": "GdGaO3", "space_group": "Pnma", "property": "thermal expansion", "method": {"name": "the quasi-harmonic approximation to first order (Grüneisen's relation), by finite displacements in r²SCAN", "program": "The DFT code for the forces and stresses, with our own scripts for the phonons and their sums", "known_error": "In our test of r²SCAN on 31 insulators without moments, mostly simple and all bonded in three dimensions, the mean coefficient near 300 K was typically 9% from the measured one, and nine in ten were within 20%, while the seven whose axes were compared, all uniaxial, were typically 1 × 10⁻⁶/K off along an axis and 4 at worst, which a crystal that expands more may exceed."}, "notes": ["The phonons are frozen waves at 4 special wavevectors, in supercells of up to 40 atoms, with the crystal pulled and pushed by up to 0.8%.", "The modes and the stiffness are kept as at 0 K, so above 300 K a real crystal's coefficient usually rises further than these do.", "The full quasi-harmonic approximation, which lets the crystal soften as it swells, tends to overshoot in insulators. Here it takes each frequency as a straight line in the strain, which raised its value by 1 to 8% in our test on seven cubic crystals.", "Left out are defects, melting and other changes of phase, and any anharmonicity beyond the modes' shift with strain.", "The spins are held in their order of 0 K at every temperature, so the change of volume as that order is lost, as in Invar, is left out too, as is their heat capacity.", "Heat's excitation of an ion's low-lying d or f levels isn't calculated, so where such levels are unequally filled the axes can be far off.", "A mean coefficient is over the directions, and at one temperature unless a range is named. The bulk moduli are Reuss's bound. Those at 0 and 300 K are the static lattice's at those temperatures' volumes, so they have only the softening that comes from swelling. The modes are grouped by frequency, and their Grüneisen parameters are weighted by heat capacity. Those, the thermal pressures and any compliances are at the volume of 0 K with zero-point motion, and the mean coefficient is the thermal pressure over three times the modulus there.", "The remaining notes are on the crystal's structure and ground state.", "The gap in r²SCAN is typically 20 to 30% too narrow, by our tests.", "r²SCAN can choose the wrong magnetic order, or give one to a crystal that really has none."], "caution": "The crystal's structure or ground state is in some doubt; see the notes after the results.", "structure": {"cell": {"a": 5.539, "b": 7.613, "c": 5.322}, "sites": [["Gd", "4c", 0.0604, 0.25, 0.4845], ["Ga", "4a", 0, 0, 0], ["O", "4c", 0.4715, 0.25, 0.5965], ["O", "8d", 0.2009, 0.5502, 0.7005]], "relaxed_in": "r²SCAN", "starting_structure": "a calculated one from the Materials Project"}, "values": {"mean_linear_expansion_at_300_K_1e-6_per_K": 8.2, "expansion_by_axis_at_300_K_1e-6_per_K": {"a": 4.5, "b": 10.1, "c": 9.9}, "thermal_pressure_by_axis_at_300_K_MPa_per_K": {"a": 4.0, "b": 5.0, "c": 5.1}, "compliances_at_0_K_per_TPa": {"S11": 5.37, "S22": 5.11, "S33": 4.5, "S12": -1.92, "S13": -1.5, "S23": -1.45}, "mean_linear_expansion_by_temperature_1e-6_per_K": {"100 K": 3.3, "200 K": 6.6, "300 K": 8.2, "400 K": 9.0, "500 K": 9.4, "700 K": 9.8, "1000 K": 10.0, "1300 K": 10.1}, "mean_linear_expansion_from_300_to_1000_K_1e-6_per_K": 9.5, "fully_quasi_harmonic_expansion_at_300_K_1e-6_per_K": 8.5, "mean_gruneisen_parameter_at_300_K": 1.6, "mean_frequency_by_third_of_the_modes_cm-1": {"lowest": 144, "middle": 310, "highest": 524}, "gruneisen_parameter_by_third_of_the_modes": {"lowest": 1.6, "middle": 1.6, "highest": 1.6}, "part_of_mean_expansion_by_third_of_the_modes_1e-6_per_K": {"lowest": 3.3, "middle": 2.8, "highest": 2.1}, "thermal_pressure_at_300_K_MPa_per_K": 4.7, "zero_point_swelling_percent_of_volume": 0.72, "volume_at_300_K_Å3_per_atom": 11.35, "density_at_300_K_g_per_cm3": 8.05, "static_bulk_modulus_GPa": 196, "bulk_modulus_at_0_K_GPa": 191, "bulk_modulus_at_300_K_GPa": 188, "heat_capacity_at_constant_pressure_at_300_K_J_per_K_mol_atoms": 20.1, "specific_heat_at_300_K_J_per_g_K": 0.366}, "ground_state": {"method": "r²SCAN", "program": "dft", "energy_above_hull_meV_per_atom": 24, "magnetic_order": "antiferromagnetic"}, "notes_on_the_results": {"notes": ["As a check, a set that samples the zone more coarsely (one special wavevector, in a supercell of 40 atoms) gives a mean coefficient of 8.2 × 10⁻⁶/K and a mean Grüneisen parameter of 1.61. Along an axis the two sets' coefficients differ by up to 1.1 × 10⁻⁶/K. Both sets were chosen by the learned potential PET-OMat, which gives 11.7 × 10⁻⁶/K for the mean coefficient, on a structure that the potential relaxed and DFT didn't.", "In the coarser set of wavevectors, the Grüneisen parameters of the groups of modes differ by up to 0.05, and their mean frequencies by up to 1%.", "No mode at these wavevectors has a negative Grüneisen parameter.", "In DFT the crystal passes our test of stability at the wavevectors that give these numbers, near the volume that zero-point motion gives it. It is stable throughout the zone in the learned potential PET-OMat, on a structure that the potential relaxed and DFT didn't.", "A separate calculation of its harmonic spectrum, by frozen waves, found no imaginary mode at its own wavevectors.", "The remaining notes are on the crystal's structure and ground state.", "Learned potentials relaxed some other structures of this formula and put them higher, and DFT didn't calculate them, so one may still be lower."]}, "run_times": {"this_property": ["The learned potential PET-OMat, relaxation, and quasi-harmonic phonons in supercells (20-atom unit cell): 4.8 min on 4 vCPUs (AMD EPYC).", "r²SCAN single point, 30 runs (20 atoms, 96 k-points, spin-polarised): 83 s to 4.5 min each on 4 vCPUs, summing to 74 min.", "r²SCAN single point, 246 runs (40 atoms, spin-polarised): from 48 s (18 k-points) to 3.9 min (3×3×3 k-mesh) on 16 vCPUs, summing to 6.5 h.", "Together these used 109 vCPU-hours."]}}